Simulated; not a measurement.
{"formula": "SmFeO3", "space_group": "Pnma", "property": "refractive index and optical absorption", "method": {"name": "r²SCAN+U by independent particles, moved to HSE06's gap, without excitons, local fields, phonons or spin–orbit coupling", "program": "our DFT code", "known_error": "We have no test on magnets or with 4f electrons held in the core, and in our tests on 54 other crystals with direct gaps over 1.2 eV, it missed the refractive index measured below the gap by 3% on average."}, "notes": ["In a magnet one shift for all transitions is crude, and those within an ion's own shell, which colour many such crystals, are missing. The 4f electrons of Sm are held in the core, so every transition from or to them is missing, and the real crystal can absorb light below these onsets.", "The onsets share the error of HSE06's gap. In our tests on 44 magnetic insulators of 3d metals, HSE06 missed the measured gap, mostly an edge of absorption, by 0.7 eV on average, and was usually too wide.", "Coordinates of k are in the reciprocal axes of the conventional cell.", "The remaining notes are on the crystal's structure and ground state.", "Sm is calculated as trivalent, with its 4f electrons held in the core, so their moment and levels are left out. Its PAW file is pslibrary's, regenerated with an added f projector that was set by agreement with VASP.", "Sm's empty 4f level may really lie below the conduction band, and narrow the gap.", "In our tests on oxides, the gap in r²SCAN with a U missed measured ones by 0.5 eV on average, and was about as often too wide as too narrow.", "r²SCAN+U can choose the wrong magnetic order, or give one to a crystal that really has none."], "caution": "The crystal's structure or ground state is in some doubt; see the notes after the results.", "structure": {"cell": {"a": 5.626, "b": 7.716, "c": 5.384}, "sites": [["Sm", "4c", 0.061, 0.25, 0.5157], ["Fe", "4a", 0, 0, 0], ["O", "4c", 0.4697, 0.25, 0.4024], ["O", "8d", 0.2012, 0.5512, 0.3]], "relaxed_in": "r²SCAN+U (U = 2.5 eV on Fe)", "starting_structure": "a measured one from the Crystallography Open Database"}, "values": {"refractive_index_at_long_wavelengths": 2.2, "electronic_permittivity": 4.84, "refractive_index_at_589_nm": 2.28, "refractive_index_at_589_nm_by_polarisation": {"along a": 2.3, "along b": 2.26, "along c": 2.29}, "birefringence_at_long_wavelengths": 0.035, "birefringence_at_589_nm": 0.041, "abbe_number": 19, "onset_of_direct_absorption_at_1_per_μm_eV": 3.75, "onset_above_band_gap_eV": 0.12, "onset_of_direct_absorption_at_10_per_μm_eV": 3.96, "direct_absorption_at_589_nm_per_μm": 0, "efficiency_of_an_ideal_solar_cell_0.5_μm_thick_by_direct_absorption_percent": 0.5}, "ground_state": {"method": "r²SCAN+U", "program": "our DFT code", "energy_above_hull_meV_per_atom": 0, "magnetic_order_without_4f_moments": "antiferromagnetic"}, "notes_on_the_results": {"notes": ["Every transition is moved up by 0.95 eV, which makes the least direct gap 3.63 eV, as in HSE06. That is also its band gap.", "The transition across r²SCAN+U's least direct gap, at the zone-boundary point k = (0, 0.5, 0.5), is weak: its Kane energy 2|p|²/m is 0.14 eV, as a mean over polarisations (0.00 along a, 0.41 along b and 0.02 along c). The first transition at that point whose mean Kane energy is 1 eV or more lies 1.27 eV higher.", "Some polarisation reaches 1 per μm at 3.68 eV, and at 3.87 eV all of them do, a spread of 0.19 eV. By axis, it is first reached at 3.74 eV along a, 3.68 eV along b and 3.87 eV along c.", "Up to 11 eV, the mean ε₂, smoothed, has peaks of 3.0 at 4.2 eV, 8.0 at 5.1 eV and 6.0 at 9.0 eV.", "The remaining notes are on the crystal's structure and ground state.", "Learned potentials relaxed some other structures of this formula and put them higher, and DFT didn't calculate them, so one may still be lower."]}, "run_times": {"this_property": ["Our DFT code, HSE06 single point with band energies (20 atoms, 36 k-points, bands at 8 k-points, spin-polarised): 5.5 min on 16 vCPUs (AMD EPYC).", "Our DFT code, r²SCAN+U single point with independent-particle optics, 2 runs (20 atoms, 180 k-points, spin-polarised): 58 s (1 k-point for the optics, 70 empty bands) and 20 min (94 empty bands) on 16 vCPUs (AMD EPYC).", "Together these used 7.2 vCPU-hours."]}}